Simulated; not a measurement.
{"formula": "ZnS", "space_group": "F-43m", "property": "a dopant's or impurity's charge states, levels and formation energy", "of": {"defect": "N on S's site"}, "series": ["Guests on S's site in ZnS (F-43m)", "N on S's site in different crystals"], "results": {"r²SCAN": {"method": {"name": "r²SCAN supercell at one k-point, searched from several starting structures in PBEsol, corrected for its size, and set against HSE06's band edges", "program": "VASP 6.6.1 for the supercells and the alignment of the band edges, and our DFT code for the host's permittivities, gap in HSE06 and competing phases, with our own scripts for the search, the relaxations and the size correction", "known_error": "As it's run here, 23 levels of single acceptors were 0.20 eV from measured ones on average, or 48% of their mean depth, and mostly too deep. It gave no value for 1 more, which may be the harder ones. The tests of the method as it's run here weren't blind: the calculation, and our rules for which values count, were refined after results on those cases had been seen, though nothing was fitted to them. With earlier builds and no larger supercell, a blind test missed our pass mark on 15 acceptors, whose depths were 0.20 eV from measured ones on average (75% of the mean depth), and mostly too large. Localised holes have come out as much as 0.8 eV too deep, which for Zn in Ga₂O₃ was 108% of the measured depth. Formation energies were checked only for 8 interstitial 3d metals in Si, and were 0.43 eV (16%) from measured ones on average, and mostly too low.", "formation_energies": "They are VASP's, all raised by 0.11 eV, which is our DFT code's difference from it on single points at a charge of −1, each with its own elements. That is because VASP's PAW files here are lighter."}, "values": {"host_band_gap_in_HSE06_eV": 3.38, "stable_charges": [0, -1], "further_charges_may_be_stable": true, "transition_levels": [{"charges": "0/-1", "above_valence_band_eV": null, "below_conduction_band_eV": null}], "formation_energy_with_fermi_level_at_valence_band_top_eV": {"+2": 2.94, "+1": 3.13, "0": null, "-1": 3.32}, "formation_energy_with_fermi_level_in_mid_gap_eV": 1.63, "growth_for_these_energies": {"favours_the_defect": "most", "chemical_potentials_from_elements_at_0_K_eV": {"N": -1.03, "S": -1.97}, "in_equilibrium_with": ["N₂ gas at 1000 K and 1 bar", "elemental Zn"]}, "unpaired_electrons": {"0": 1, "-1": 0}}, "bader_charges": {"method": "Bader's partition of r²SCAN's density in our DFT code, on VASP's structures and spins, in units of e. They are usually much smaller than formal charges.", "by_the_cell's_charge": {"−1": {"guest": -1.49, "atom_that_it_replaces": -0.97, "nearest_neighbours": [{"element": "Zn", "count": 4, "mean_charge": 1.01, "in_the_perfect_crystal": 0.97}]}}}, "second_code": {"method": "Our DFT code repeated the stable states in r²SCAN as single points on VASP's structures and spins, with its own PAW files and its own energies of the elements. It then searched each for a lower electronic state, with the spin free and the atoms held. The structures, the band edges, any change in a larger supercell and any hydrogen-like estimate are taken from the first calculation, so those aren't checked. For a localised carrier only the closed shell at its structure was repeated, since its energy is taken from that.", "formation_energy_from_the_elements_in_mid_gap": {"VASP_eV": 2.46, "dft_eV": 2.57, "difference_as_percent": 4.6}, "search_by_charge": {"−1": "It found no state more than 0.05 eV lower."}}}, "HSE06": {"method": {"name": "HSE06 supercell at one k-point, with the atoms relaxed from where r²SCAN left them after a search in PBEsol, and corrected for its size", "program": "Our DFT code, after the semilocal runs in VASP 6.6.1, with our own scripts for the search, the relaxations and the size correction", "known_error": "As it's run here, 22 levels of single acceptors were 0.12 eV from measured ones on average, or 29% of their mean depth. It gave no value for 2 more, which may be the harder ones. The tests of the method as it's run here weren't blind: the calculation, and our rules for which values count, were refined after results on those cases had been seen, though nothing was fitted to them. It usually binds a localised hole less deeply than the study in r²SCAN does."}, "values": {"host_band_gap_eV": 3.38, "stable_charges": [2, 0, -1], "further_charges_may_be_stable": true, "transition_levels": [{"charges": "+2/0", "above_valence_band_eV": 0.1, "below_conduction_band_eV": 3.27}, {"charges": "0/-1", "above_valence_band_eV": 0.28, "below_conduction_band_eV": 3.1}]}}, "DD-RSH-CAM": {"method": {"name": "DD-RSH-CAM supercell at one k-point, with the atoms relaxed from where r²SCAN left them after a search in PBEsol, and corrected for its size", "program": "Our DFT code, after the semilocal runs in VASP 6.6.1, with our own scripts for the search, the relaxations and the size correction", "known_error": "As it's run here, 20 levels of single acceptors were 0.53 eV from measured ones on average, or 122% of their mean depth, and mostly too deep. We count that as a miss. It gave no value for 4 more, which may be the harder ones. The tests of the method as it's run here weren't blind: the calculation, and our rules for which values count, were refined after results on those cases had been seen, though nothing was fitted to them. Localised holes have come out over 1 eV too deep, which for Li in MgO is over 150% of the measured depth."}, "values": {"host_band_gap_eV": 4.09, "stable_charges": [2, 0, -1], "further_charges_may_be_stable": true, "transition_levels": [{"charges": "+2/0", "above_valence_band_eV": 0.48, "below_conduction_band_eV": 3.61}, {"charges": "0/-1", "above_valence_band_eV": 0.79, "below_conduction_band_eV": 3.3}]}}}, "formation_energy_from_the_elements_in_mid_gap": {"about": "The guest comes from its element at 0 K, and any atom that it replaces returns to its own, so no compound limits their chemical potentials. The Fermi level is in the middle of HSE06's gap, and each method has its own lowest charge there. The elements have r²SCAN's structures and magnetic orders in each method, but for weak moments and moves worth under 0.05 eV, and any change that r²SCAN found in a larger supercell is added in each. Unless it's noted otherwise, the r²SCAN and rev-vdW-DF2 values are VASP's, shifted by our DFT code's difference from it on single points in r²SCAN. The HSE06 value comes from the same code and supercells as its levels, with no dispersion forces. The rev-vdW-DF2 value comes from single points in VASP on r²SCAN's structures and spins, at each charge within 0.5 eV of the lowest in r²SCAN. HSE06's and rev-vdW-DF2's formation energies haven't been checked against measurements.", "r²SCAN": {"program": "VASP, shifted towards our DFT code", "charge": -1, "energy_eV": 2.57}, "HSE06": {"program": "our DFT code", "charge": -1, "energy_eV": 2.71, "by_charge_with_fermi_level_at_valence_band_top_eV": {"+2": 3.91, "0": 4.12, "−1": 4.4}}, "rev-vdW-DF2": {"program": "VASP, shifted towards our DFT code", "charge": -1, "energy_eV": 2.21}, "agreement": {"on_the_sign": "they agree", "spread_eV": 0.5, "spread_as_percent_of_the_mean_size": 20}}, "explaining_quantities": {"about": "These are for the first supercell, and the charges that came out stable, except those whose energy is only an estimate. Each functional relaxes from the last one's structure, and stops once it's predicted to gain under 8 meV more (16 in r²SCAN, after its first step), so distances may be a few hundredths of an Å off its own minimum, or still the last one's. One k-point can split bonds that should be equal, by as much as 6% for a soft centre in a narrow gap, and so a splitting of that size doesn't show a real distortion. A guest's move off its site may be false too. Orbitals are Kohn–Sham ones at the supercell's one k-point, which misses the band edges, and count from that functional's own valence-band top with no correction for the cell's charge, so they aren't transition levels. The nearest atoms needn't all be bonded.", "host_band_edges_on_r²SCAN's_structure_with_the_mean_potentials_aligned": {"r²SCAN": {"valence_band_top_eV": 0.0, "conduction_band_bottom_eV": 2.71}, "HSE06": {"valence_band_top_eV": -0.45, "conduction_band_bottom_eV": 2.92}}, "host_static_permittivity_in_r²SCAN_principal_values": [8.5, 8.5, 8.5], "r²SCAN": {"moments_and_shares": "within VASP's atomic spheres", "nearest_atoms_of_the_replaced_atom_Å": {"Zn": [2.33, 2.33, 2.34, 2.34]}, "by_charge": {"0": {"is_settled": false, "nearest_atoms_Å": {"Zn": [1.97, 1.97, 2.05, 2.21]}, "guest_off_its_site_Å": 0.1, "largest_move_of_a_host_atom_Å": 0.33, "percent_of_the_trapped_carrier_on_the_guest": 33}, "-1": {"no_atom_moved_in_this_functional": true, "nearest_atoms_Å": {"Zn": [1.96, 1.96, 1.96, 1.97]}, "guest_off_its_site_Å": 0.01, "largest_move_of_a_host_atom_Å": 0.37, "the_cell's_moment_μB": 0, "highest_filled_orbital": {"eV": 0.05, "percent_on_the_guest": 9}, "lowest_empty_orbital": {"eV": 3.49, "percent_on_the_guest": 6}}}}, "HSE06": {"moments_and_shares": "Hirshfeld's and Voronoi's, in our DFT code", "nearest_atoms_of_the_replaced_atom_Å": {"Zn": [2.33, 2.33, 2.34, 2.34]}, "by_charge": {"+2": {"nearest_atoms_Å": {"S": [1.68], "Zn": [2.05, 2.06, 2.88]}, "guest_off_its_site_Å": 1.13, "largest_move_of_a_host_atom_Å": 1.31, "the_cell's_moment_μB": 1, "moment_on_the_guest_μB": 0.63, "highest_filled_orbital": {"eV": -0.19, "percent_on_the_guest": 4}, "lowest_empty_orbital": {"eV": 1.67, "percent_on_the_guest": 52}}, "0": {"nearest_atoms_Å": {"Zn": [1.99, 1.99, 2.05, 2.2]}, "guest_off_its_site_Å": 0.08, "largest_move_of_a_host_atom_Å": 0.32, "the_cell's_moment_μB": 1, "moment_on_the_guest_μB": 0.51, "highest_filled_orbital": {"eV": -0.12, "percent_on_the_guest": 1}, "lowest_empty_orbital": {"eV": 0.65, "percent_on_the_guest": 41}}, "-1": {"no_atom_moved_in_this_functional": true, "nearest_atoms_Å": {"Zn": [1.96, 1.96, 1.96, 1.97]}, "guest_off_its_site_Å": 0.01, "largest_move_of_a_host_atom_Å": 0.37, "the_cell's_moment_μB": 0, "highest_filled_orbital": {"eV": 0.01, "percent_on_the_guest": 8}, "lowest_empty_orbital": {"eV": 4.23, "percent_on_the_guest": 4}}}}, "DD-RSH-CAM": {"moments_and_shares": "Hirshfeld's and Voronoi's, in our DFT code", "nearest_atoms_of_the_replaced_atom_Å": {"Zn": [2.33, 2.33, 2.34, 2.34]}, "by_charge": {"+2": {"nearest_atoms_Å": {"S": [1.68], "Zn": [2.05, 2.06, 2.88]}, "guest_off_its_site_Å": 1.13, "largest_move_of_a_host_atom_Å": 1.31, "the_cell's_moment_μB": 1, "moment_on_the_guest_μB": 0.69, "highest_filled_orbital": {"eV": -0.19, "percent_on_the_guest": 6}, "lowest_empty_orbital": {"eV": 2.59, "percent_on_the_guest": 51}}, "0": {"nearest_atoms_Å": {"Zn": [2.01, 2.01, 2.07, 2.26]}, "guest_off_its_site_Å": 0.11, "largest_move_of_a_host_atom_Å": 0.3, "the_cell's_moment_μB": 1, "moment_on_the_guest_μB": 0.7, "highest_filled_orbital": {"eV": -0.13, "percent_on_the_guest": 1}, "lowest_empty_orbital": {"eV": 1.87, "percent_on_the_guest": 52}}, "-1": {"nearest_atoms_Å": {"Zn": [1.96, 1.96, 1.96, 1.96]}, "guest_off_its_site_Å": 0.0, "largest_move_of_a_host_atom_Å": 0.38, "the_cell's_moment_μB": 0, "highest_filled_orbital": {"eV": 0.01, "percent_on_the_guest": 8}, "lowest_empty_orbital": {"eV": 4.98, "percent_on_the_guest": 4}}}}}, "structure": {"host": {"relaxed_in": "r²SCAN", "relaxed_by": "our DFT code", "cell": {"a": 5.39}, "sites": [["Zn", "4a", 0, 0, 0], ["S", "4c", 0.25, 0.25, 0.25]], "starting_structure": "a measured one from the Crystallography Open Database"}, "defect_in_r²SCAN": {"supercell_vectors_Å": [[-8.085, 0.0, 8.085], [0.0, 8.085, 8.085], [-8.085, 8.085, 0.0]], "the_16_nearest_atoms_from_the_guest_by_charge_Å": {"0, not settled": [["Zn", 1.18, -1.1, 1.12], ["Zn", -1.11, -1.1, -1.2], ["Zn", -1.09, 1.34, 1.1], ["Zn", 1.21, 1.38, -1.23], ["S", -2.6, 0.11, 2.59], ["S", -2.64, -2.58, -0.05], ["S", 0.04, -2.58, 2.64], ["S", 2.69, -2.59, -0.01], ["S", 0.01, -2.59, -2.7], ["S", 2.68, 0.04, 2.62], ["S", -2.63, 0.04, -2.68], ["S", 2.65, 0.1, -2.66], ["S", -2.63, 2.75, -0.03], ["S", 0.03, 2.76, 2.63], ["S", 2.69, 2.75, -0.02], ["S", 0.01, 2.76, -2.7]], "-1": [["Zn", -1.14, -1.13, -1.14], ["Zn", 1.14, -1.13, 1.13], ["Zn", 1.13, 1.14, -1.13], ["Zn", -1.13, 1.13, 1.15], ["S", -2.66, 2.65, 0.03], ["S", 0.03, 2.66, -2.65], ["S", 2.66, 2.65, -0.02], ["S", -2.66, -0.03, -2.66], ["S", 2.66, 0.01, -2.66], ["S", -0.02, 2.65, 2.67], ["S", 2.66, -0.03, 2.66], ["S", -0.02, -2.67, -2.66], ["S", -2.66, 0.01, 2.67], ["S", -2.66, -2.67, -0.02], ["S", 0.02, -2.67, 2.66], ["S", 2.66, -2.67, 0.02]]}}}, "notes": {"on all the methods": ["Charges from +3 to −1 were calculated, in a supercell of 54 atoms whose images lie 11.4 Å apart. There, at one mean-value k-point, away from Γ, VASP relaxed 77 defect structures with PBEsol, and then, with r²SCAN, the best at each charge that the defect held. A relaxation stops, often at its first step in the second functional, once it is predicted to gain under 4 meV more in the first or 8 meV in the second (16 after its first step), and that gain is counted. One that runs out of steps may have up to 50 meV left. The size correction (after Kumagai and Oba) uses a static permittivity of 8.5. Of the structures in PBEsol, 52 began from random distortions, at charges of +3, +2, +1, 0 and −1, and 44 of these came to no usable end. Where PBEsol left other forms near the best there, the lowest few were relaxed in r²SCAN too. Last, eight in PBEsol began from the best structure of a nearby charge. That stage found no clearly lower state that is counted.", "Only the nearest neighbours are listed, so longer bonds may be left out.", "Every value leaves out spin–orbit coupling, which in r²SCAN narrows the host's gap by 0.02 eV (1%).", "The host was relaxed with its symmetry kept. On a coarser k-mesh that both codes took, VASP's gap with the supercell's PAW files differs from our DFT code's in HSE06 by −0.023 eV (−0.7%), and in DD-RSH-CAM by −0.018 eV (−0.4%).", "DD-RSH-CAM's share of exact exchange comes from the electronic permittivity in r²SCAN, and wasn't made self-consistent. Fitted to the screening in the random-phase approximation on r²SCAN's bands, its inverse range is 1.30 Å⁻¹.", "The search can still miss a lower structure. In 91 settled defects of a random sample, twelve further random starting structures at each charge that they held lowered the least energy at some Fermi level by over 0.1 eV in 11, in r²SCAN's first supercell. The median of those falls was 0.4 eV (17% of the gap), and the largest 1.9 eV. Counting unstable charges too, 27 of 424 states fell by over 0.1 eV. This record's values include no such further random structures.", "To scale any error here, 0.1 eV is 3% of this crystal's gap in HSE06. The tests and other runs of ours that the methods' notes cite mostly used earlier builds of the programs."], "on r²SCAN": ["Aligned by the mean electrostatic potential, HSE06's valence-band top lies 0.45 eV below r²SCAN's, and its conduction-band bottom 0.21 eV above r²SCAN's, whose gap is 2.71 eV with the supercell's settings. Unless it is said below, a deep level stays put while those edges move, so its depth changes by that edge's shift.", "With r²SCAN, VASP also ran the states that are stable or nearly so in a larger supercell, of 128 atoms whose images lie 15.2 Å apart, but at a charge of 0, a carrier that was held in the first cell didn't stay localised there by our test, which can be too strict. So they all keep the first cell's energies, of which that state's is less sure than usual. In the larger cell the trapped hole kept 22% of its orbital on its leading atom, against 33% in the first. So it isn't settled that the hole traps itself, and its trapped structure may come from the first cell's small size.", "It isn't known whether the defect can turn positive.", "At a charge of −1, it has 4 Zn at 1.97 Å, where S had 4 Zn at 2.33 Å. At a charge of 0 the defect has the localised hole. 33% of its orbital is on one N, with 14% in all on two S and 14% in all on two Zn nearby. The N's 4 bonds to Zn, of 1.97 Å, lengthen by between 0.00 and 0.24 Å.", "At a charge of +1 it or the atoms near it can rearrange, but the best such structure that was found misses being stable by 0.25 eV where it comes nearest: it has 1 S at 1.83 Å and 3 Zn at 2.04 Å, where S had 4 Zn at 2.33 Å (of which 1 Zn is now 3.77 Å away), and lies 1.1 Å off the site, and one S atom has moved 1.0 Å towards the defect's site.", "The following capture's numbers are only for information, and aren't settled, since the energy of one of its two charges isn't. At a charge of 0 the defect can capture an electron from the conduction-band bottom, which frees 2.93 eV. The atoms then move, by 2.3 amu^½ Å in mass-weighted distance, and give 0.52 eV to phonons, so the emission peaks at 2.41 eV. Of that relaxation, 0.14 eV is the correction for the cell's size, mostly for the ions' polarisation beyond it. The motion and its forces are only those within the cell. By the forces that set off that motion, the phonons' mean energy is 36 meV, and so the Huang–Rhys factor is 15. That makes the band 0.32 eV wide at half its height in the cold, and 0.42 eV at 300 K. The two states' parabolas cross 2.8 eV up, which is the classical barrier to capture without light. Any error in HSE06's gap passes into these energies.", "At a charge of 0 the hole was trapped only in the first supercell, so it may be shallow, and that charge's energy and levels aren't settled.", "These numbers aren't settled, and are only for information. With the Fermi level at the valence-band top, the formation energy came out at 2.88 eV at a charge of 0. A localised carrier's energy is from an orbital of the distorted cell without it, and moves with its band edge from r²SCAN to HSE06. Counted from the valence-band top, the runs put the level (0/−1) at 0.45 eV.", "N₂ is taken as no richer than at 1000 K and 1 bar, and all else is at 0 K. With the Fermi level less than 0.06 eV below the conduction-band bottom its energy is below zero, so it would form until it had pushed the Fermi level back.", "HSE06 often makes so wide a gap too narrow, by a few tenths of an eV or, in the widest, by over 2 eV, so levels may lie further from one edge or both than is given, and one just inside the true gap may be missed. The edges' error also passes into the formation energies of charged states, and of those with a shallow or localised carrier.", "The chemical potentials rest on energies at 0 K in r²SCAN, by our DFT code, of the elements, the host and any competing phases, each relaxed within its symmetry and searched for lower magnetic states in small cells. Those phases were picked from lists of known and predicted crystals by earlier calculations and learned potentials' estimates, so one may have been missed. Unmeasured cells that seem to be only the host with a little of the guest weren't counted."], "on HSE06": ["Our DFT code then relaxed the perfect cell and six of the defect's structures in HSE06, on the same lattice. The perfect cell's atoms hardly moved. The valence-band top is the perfect cell's highest level, moved by HSE06's step from its k-point to the true top, and the gap of 3.4 eV is HSE06's by our DFT code.", "At each structure's end our DFT code searched for a lower electronic state, with the net spin free. The atoms were held in that search, so it can miss a state that is lower only once they have moved. For the states that count it found none more than 0.03 eV lower.", "With r²SCAN, VASP also ran the states that are stable or nearly so in a larger supercell, of 128 atoms whose images lie 15.2 Å apart, but at a charge of 0, a carrier that was held in the first cell didn't stay localised there by our test, which can be too strict. So they all keep the first cell's energies, of which that state's is less sure than usual.", "As the Fermi level rises through the gap, the defect's charge goes from +2 to 0, then −1. (+2/0) lies 0.10 eV above the valence-band top and 3.27 eV below the conduction-band bottom. It takes more than one electron at once, but there the charge +1 lies 0.05 eV higher, so near that a negative U isn't shown. (0/−1) lies 0.28 eV above the valence-band top and 3.10 eV below the conduction-band bottom.", "Counting from the valence-band top, the study from r²SCAN's energies, in the same gap, has (0/−1) at 0.45 eV. That study's energy at a charge of 0 isn't plain r²SCAN's, whose self-interaction tends to spread a carrier. The trapped hole's energy is taken from its orbital, as calculated in the same structure without that carrier. Not all of that study's levels are settled.", "At a charge of −1, it has 4 Zn at 1.97 Å, where S had 4 Zn at 2.33 Å. At a charge of 0, with one unpaired electron and 51% of the atoms' spin on one N, it has 4 Zn at 1.99 to 2.20 Å, where S had 4 Zn at 2.33 Å. At a charge of +2, with one unpaired electron and 63% of the atoms' spin on one N, it has 1 S at 1.68 Å and 2 Zn at 2.05 Å, where S had 4 Zn at 2.33 Å (of which 2 Zn are now 2.88 to 3.85 Å away), and lies 1.1 Å off the site, and one S atom has moved 1.3 Å towards the defect's site.", "At a charge of +1 it can rearrange, but the best such structure that was found misses being stable by 0.05 eV where it comes nearest: it has 1 S at 1.82 Å and 3 Zn at 2.04 Å, where S had 4 Zn at 2.33 Å (of which 1 Zn is now 3.77 Å away), and lies 1.1 Å off the site, and one S atom has moved 1.0 Å towards the defect's site.", "The defect's own relaxation in HSE06 gained 0.06 eV at +3, 0.01 eV at +2, 0.01 eV at +1, 0.02 eV at 0 and 0.00 eV at −1. With self-interaction taken out, the study in r²SCAN traps a hole 0.45 eV from the valence-band top, at a charge of 0. Methods can differ by half an eV or more on such a carrier, even on one structure.", "At a charge of 0 the defect can capture an electron from the conduction-band bottom, which frees 3.10 eV. The atoms then move, by 2.0 amu^½ Å in mass-weighted distance, and give 0.50 eV to phonons, so the emission peaks at 2.60 eV. Of that relaxation, 0.13 eV is the correction for the cell's size, mostly for the ions' polarisation beyond it. The motion and its forces are only those within the cell. By the forces that set off that motion, the phonons' mean energy is 35 meV, and so the Huang–Rhys factor is 14. That makes the band 0.31 eV wide at half its height in the cold, and 0.40 eV at 300 K. The two states' parabolas cross 3.4 eV up, which is the classical barrier to capture without light. Any error in HSE06's gap passes into these energies. Stiff modes rule the phonons' mean energy, so the Huang–Rhys factor is a lower bound. This hybrid's light, as it's calculated here, wasn't checked against measurement. In r²SCAN a carrier at a charge of 0 didn't stay localised in the larger supercell. The hybrid wasn't run there, so the first cell's small size may be what holds its own, and this capture's numbers are less sure.", "That near the valence-band top, and at so high a charge, (+2/0) may not lie in the gap at all, given the error of the correction for the cell's size.", "These further numbers aren't settled. Another state at a charge of 0 isn't counted, since a carrier has a wide orbital, which in so small a cell gains too much by exchange with itself. If it is counted, then by HSE06's own states, at +3, +2, +1, 0 and −1, (+2/0) lies 0.09 eV above the valence-band top, and (0/−1) lies 0.30 eV above the valence-band top. The energy of so spread a hole depends on the cell. At its one k-point, the perfect crystal's highest filled level lies 0.11 eV below the valence-band top, and the hole gains up to 0.12 eV by exchange with itself.", "No starting structure put a second hole into the first one's distortion, so a state with two may lie lower than any here, which would deepen its level or add one.", "HSE06 often makes so wide a gap too narrow, by a few tenths of an eV or, in the widest, by over 2 eV, so levels may lie further from one edge or both than is given, and one just inside the true gap may be missed."], "on DD-RSH-CAM": ["Our DFT code then relaxed the perfect cell and six of the defect's structures in DD-RSH-CAM, on the same lattice. The perfect cell's atoms hardly moved. The valence-band top is the perfect cell's highest level, moved by DD-RSH-CAM's step from its k-point to the true top, and the gap of 4.1 eV is DD-RSH-CAM's by our DFT code. DD-RSH-CAM's share of exact exchange falls from 100% at short range to 18% at long range, which is the inverse of the crystal's electronic permittivity, and is half way between at 0.4 Å.", "At each structure's end our DFT code searched for a lower electronic state, with the net spin free. The atoms were held in that search, so it can miss a state that is lower only once they have moved. For the states that count it found none more than 0.03 eV lower.", "With r²SCAN, VASP also ran the states that are stable or nearly so in a larger supercell, of 128 atoms whose images lie 15.2 Å apart, but at a charge of 0, a carrier that was held in the first cell didn't stay localised there by our test, which can be too strict. So they all keep the first cell's energies, of which that state's is less sure than usual.", "As the Fermi level rises through the gap, the defect's charge goes from +2 to 0, then −1. (+2/0) lies 0.48 eV above the valence-band top and 3.61 eV below the conduction-band bottom. It takes more than one electron at once (negative U), and there the charge +1 lies 0.11 eV higher. (0/−1) lies 0.79 eV above the valence-band top and 3.30 eV below the conduction-band bottom.", "Counting from the valence-band top, the study from r²SCAN's energies, in HSE06's gap of 3.4 eV, has (0/−1) at 0.45 eV. That puts (0/−1) 2.93 eV below HSE06's conduction-band bottom. That study's energy at a charge of 0 isn't plain r²SCAN's, whose self-interaction tends to spread a carrier. The trapped hole's energy is taken from its orbital, as calculated in the same structure without that carrier. Not all of that study's levels are settled.", "At a charge of −1, it has 4 Zn at 1.96 Å, where S had 4 Zn at 2.33 Å. At a charge of 0, with one unpaired electron and 69% of the atoms' spin on one N, it has 4 Zn at 2.01 to 2.26 Å, where S had 4 Zn at 2.33 Å. At a charge of +2, with one unpaired electron and 68% of the atoms' spin on one N, it has 1 S at 1.68 Å and 2 Zn at 2.06 Å, where S had 4 Zn at 2.33 Å (of which 2 Zn are now 2.88 to 3.82 Å away), and lies 1.1 Å off the site, and one S atom has moved 1.3 Å towards the defect's site.", "At a charge of +1 it can rearrange, but the best such structure that was found misses being stable by 0.11 eV where it comes nearest: it has 1 S at 1.80 Å and 3 Zn at 2.03 Å, where S had 4 Zn at 2.33 Å (of which 1 Zn is now 3.72 Å away), and lies 1.1 Å off the site, and one S atom has moved 1.0 Å towards the defect's site.", "The defect's own relaxation in DD-RSH-CAM gained 0.06 eV at +3, 0.02 eV at +2, 0.03 eV at +1, 0.05 eV at 0 and 0.01 eV at −1. With self-interaction taken out, the study in r²SCAN traps a hole 0.45 eV from the valence-band top, at a charge of 0. Methods can differ by half an eV or more on such a carrier, even on one structure.", "At a charge of 0 the defect can capture an electron from the conduction-band bottom, which frees 3.30 eV. Of that relaxation, 0.15 eV is the correction for the cell's size, mostly for the ions' polarisation beyond it. The motion and its forces are only those within the cell. By the forces that set off that motion, the phonons' mean energy is 33 meV, and so the Huang–Rhys factor is 25. That makes the band 0.38 eV wide at half its height in the cold, and 0.51 eV at 300 K. The two states' parabolas cross 1.9 eV up, which is the classical barrier to capture without light. Any error in DD-RSH-CAM's gap passes into these energies. Stiff modes rule the phonons' mean energy, so the Huang–Rhys factor is a lower bound. This hybrid's light, as it's calculated here, wasn't checked against measurement. In r²SCAN a carrier at a charge of 0 didn't stay localised in the larger supercell. The hybrid wasn't run there, so the first cell's small size may be what holds its own, and this capture's numbers are less sure.", "No starting structure put a second hole into the first one's distortion, so a state with two may lie lower than any here, which would deepen its level or add one."]}, "run_times": ["HSE06 single point, with a search for lower states, in our DFT code, 2 runs (54 atoms): 187 to 422 s each on 8 vCPUs (AMD EPYC, Intel Xeon).", "HSE06 relaxation, with a search for lower states, in our DFT code, 7 runs (54 atoms): 105 to 1,213 s each on 8 vCPUs (AMD EPYC, Intel Xeon).", "HSE06 band edges of the host in our DFT code (2 atoms): 7 s on 16 vCPUs (AMD EPYC).", "DD-RSH-CAM single point, with a search for lower states, in our DFT code, 2 runs (54 atoms): 266 to 345 s each on 8 vCPUs (AMD EPYC, Intel Xeon).", "DD-RSH-CAM relaxation, with a search for lower states, in our DFT code, 7 runs (54 atoms): 190 to 3,268 s each on 8 vCPUs (AMD EPYC, Intel Xeon).", "DD-RSH-CAM band edges of the host in our DFT code (2 atoms): 10 s on 16 vCPUs (AMD EPYC).", "HSE06 single point of a reference in our DFT code, 2 runs (2 to 32 atoms): 8 to 83 s each on 8 vCPUs (AMD EPYC).", "r²SCAN single point, with a search for lower states, in our DFT code, 3 runs (54 atoms): 31 to 42 s each on 8 vCPUs (AMD EPYC).", "r²SCAN single point of a reference in our DFT code, 2 runs (2 to 32 atoms): 3 to 6 s each on 8 vCPUs (AMD EPYC)."]}